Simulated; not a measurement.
{"formula": "InVO4", "space_group": "Cmcm", "property": "the band gap in LAK, TASK, mTASK or HLE17, semilocal stand-ins for a hybrid", "method": {"name": "a meta-GGA made for gaps, starting from the crystal as relaxed in r²SCAN", "program": "VASP 6.6.1", "settings": {"functional": "LAK"}, "run_in": "LAK", "in_general": "Each meta-GGA is self-consistent on the ground state's structure and magnetic order, without spin–orbit coupling. In our tests against measured gaps, mean errors for s–p semiconductors and wide-gap insulators were: TASK +0.1 and −0.5 eV, mTASK +0.4 and +0.5, LAK −0.2 and −2.4, HLE17 −0.3 and −1.7, and r²SCAN −0.6 and −2.5. All were low for oxides with empty d shells, and TASK averaged −0.7 in oxides and fluorides. VASP gives the levels, and our own scripts find the band edges. Any check in GPAW calls Libxc through a wrapper of our own for LAK and HLE17, and makes some of its PAW files afresh."}, "values": {"band_gap_in_LAK_in_eV": 3.79, "excess_of_the_least_direct_gap_over_the_band_gap_in_LAK_in_eV": 0}, "structure": {"cell": {"a": 5.745, "b": 8.523, "c": 6.645}, "sites": [["In", "4a", 0, 0, 0], ["V", "4c", 0, 0.3599, 0.25], ["O", "8f", 0, 0.248, 0.0458], ["O", "8g", 0.2431, 0.9752, 0.25]], "relaxed_in": "r²SCAN", "starting_structure": "a measured one from the Crystallography Open Database"}, "notes_on_the_results": {"notes": ["Band gap in LAK, by VASP, on the structure that r²SCAN gave: 3.79 eV, direct, at the zone-boundary point k = (0, 1, 0). Here k is in the reciprocal axes of the conventional cell.", "Band gap in r²SCAN itself, by our DFT code in the ground state: 3.60 eV, direct, at the zone-boundary point k = (0, 1, 0)."]}, "run_times": {"this_calculation": ["VASP, LAK ground state and band-edge search (12 atoms, 60 k-points): 6.0 min on 16 vCPUs (AMD EPYC)."]}}